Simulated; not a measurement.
{"formula": "NaOH·4H2O", "space_group": "P2_12_12_1", "property": "effective masses", "method": {"name": "r²SCAN+rVV10 without spin–orbit coupling or phonons, as the bare bands' conductivity masses, averaged over each edge's carriers at 300 K", "program": "The DFT code and BoltzTraP2 26.3.1", "known_error": "We have no test on bands as narrow as its holes', whose masses depend strongly on the functional, and whose real carriers often hop as small polarons, while in our tests the electrons' masses of 12 semiconductors were 8% off HSE06's."}, "notes": ["A carrier's mass is the harmonic mean over directions.", "The distance to the next band is the least at one k-point, among the states within 0.1 eV of the edge.", "Values are capped at 50 mₑ. A heavier mass is only rough, and the interpolation's noise can make it far too light.", "The remaining notes are on the crystal's structure and ground state.", "The gap in r²SCAN+rVV10 is typically 20 to 30% too narrow, by our tests."], "structure": {"cell": {"a": 6.152, "b": 6.072, "c": 12.887}, "sites": [["Na", "4a", 0.013, 0.2573, 0.2503], ["O", "4a", 0.068, 0.532, 0.5486], ["O", "4a", 0.0761, 0.5822, 0.949], ["O", "4a", 0.146, 1.0037, 0.1278], ["O", "4a", 0.154, 0.9924, 0.371], ["O", "4a", 0.2144, 0.4704, 0.742], ["H", "4a", 0.0646, 0.7418, 0.9489], ["H", "4a", 0.0656, 0.0183, 0.0606], ["H", "4a", 0.0888, 0.6895, 0.5508], ["H", "4a", 0.0731, 0.0209, 0.435], ["H", "4a", 0.1197, 0.5073, 0.7994], ["H", "4a", 0.1389, 0.492, 0.6748], ["H", "4a", 0.1952, 0.0312, 0.8942], ["H", "4a", 0.2053, 0.0284, 0.6085], ["H", "4a", 0.2181, 0.5432, 0.9851]], "relaxed_in": "r²SCAN+rVV10", "starting_structure": "a calculated one from the Materials Project"}, "values": {"electron_mass_mₑ": 0.53, "electron_masses_by_direction_mₑ": {"along b": 0.5, "along a": 0.53, "along c": 0.58}, "electron_density_of_states_mass_mₑ": 0.53, "effective_density_of_conduction_states_at_300_K_per_cm3": 9.7e+18, "conduction_bottom_at": "Γ", "distance_to_the_next_conduction_band_eV": 0.63, "hole_mass_mₑ": 19, "hole_masses_by_direction_mₑ": {"along c": 14, "along a": 14, "along b": "over 50"}, "hole_density_of_states_mass_mₑ": 19, "effective_density_of_valence_states_at_300_K_per_cm3": 2.1e+21, "valence_top_at": "Γ", "distance_to_the_next_valence_band_eV": 0.0}, "ground_state": {"method": "r²SCAN+rVV10", "program": "dft", "energy_above_hull_meV_per_atom": 3, "magnetic_order": "none"}, "notes_on_the_results": {"notes": ["Holes, whose edge lies at Γ: 13.7 mₑ along c, 14.1 along a and 84 along b, with a harmonic mean of 19.2. Their density-of-states mass, with all bands and valleys, is 19.0 mₑ. At the edge's own wavevector, the next band lies 0.02 eV lower. Among the states within 0.1 eV of the edge, that vertical distance falls to zero."]}, "run_times": {"this_property": ["r²SCAN+rVV10 single point with band energies, 7 runs (60 atoms, 18 k-points): from 9 s (bands at 1 k-point) to 75 s (bands at 320 k-points) on 16 vCPUs (AMD EPYC), summing to 4.7 min.", "BoltzTraP2, band interpolation and Boltzmann transport (60 atoms, 10 bands, 190 irreducible k-points): 13 s on 4 vCPUs (AMD EPYC).", "Together these used 76 vCPU-minutes."]}}